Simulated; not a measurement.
{"formula": "Ag2MgSiS4", "space_group": "I-42m", "property": "shifts of the vibrations at Γ with pressure", "method": {"name": "harmonic modes at Γ, from force constants by perturbation theory in r²SCAN, in cells with 2% less and more volume, with the shape and atoms relaxed", "program": "The DFT code, with our own scripts for the modes and their slopes", "known_error": "In our tests on 14 insulators without moments, half of 62 measured slopes, all under 10 cm⁻¹ per GPa, were met within 0.4, and nine in ten within 1.1."}, "notes": ["A Grüneisen parameter is −d ln ν/d ln V, and a slope is that times the frequency over the bulk modulus, both at zero pressure and 0 K.", "In our tests, two codes' Grüneisen parameters differed by up to 0.15 for lines above 170 cm⁻¹, and mostly by up to 0.4 for those from 90 to 150, and none under 90 was compared. For a line near 90 cm⁻¹ that pressure softens fast, they were −5.9 and −4.4.", "Polar modes are taken at their transverse frequencies.", "The remaining notes are on the crystal's structure and ground state.", "r²SCAN puts Cu's and Ag's filled d levels too high, so such a compound's gap is typically 0.6 to 1.1 eV too narrow, and can close."], "structure": {"cell": {"a": 5.467, "c": 11.603}, "sites": [["Ag", "4d", 0, 0.5, 0.25], ["Mg", "2a", 0, 0, 0], ["Si", "2b", 0, 0, 0.5], ["S", "8i", 0.2238, 0.2238, 0.3916]], "relaxed_in": "r²SCAN", "starting_structure": "a calculated one, made by putting other elements into a structure from the Materials Project or the Crystallography Open Database and relaxing it with the learned potential PET-OMat"}, "values": {"highest_mode_slope_cm-1_per_GPa": 7.4, "highest_mode_gruneisen_parameter": 0.94, "least_gruneisen_parameter_of_modes_from_50_cm-1": -1.3, "modes": [{"frequency_cm-1": 50, "symmetry": "E", "allowed_in": "Raman and infrared", "gruneisen_parameter": -1.3, "slope_cm-1_per_GPa": -1.0, "kinetic_energy_and_motion": "Ag 72%, S 17%"}, {"frequency_cm-1": 59, "symmetry": "B1", "allowed_in": "Raman", "gruneisen_parameter": 0.5, "slope_cm-1_per_GPa": 0.4, "kinetic_energy_and_motion": "Ag 91%"}, {"frequency_cm-1": 67, "symmetry": "E", "allowed_in": "Raman and infrared", "gruneisen_parameter": 0.7, "slope_cm-1_per_GPa": 0.8, "kinetic_energy_and_motion": "Ag 58%, S 22%"}, {"frequency_cm-1": 149, "symmetry": "B2", "allowed_in": "Raman and infrared", "gruneisen_parameter": 1.4, "slope_cm-1_per_GPa": 3.2, "kinetic_energy_and_motion": "Mg 38%, Ag 31%, S 30%"}, {"frequency_cm-1": 173, "symmetry": "B2", "allowed_in": "Raman and infrared", "gruneisen_parameter": 0.79, "slope_cm-1_per_GPa": 2.1, "kinetic_energy_and_motion": "S 40%, Si 26%, Mg 19%"}, {"frequency_cm-1": 189, "symmetry": "E", "allowed_in": "Raman and infrared", "gruneisen_parameter": 1.69, "slope_cm-1_per_GPa": 5.0, "kinetic_energy_and_motion": "S 75%; stretches Ag–S"}, {"frequency_cm-1": 233, "symmetry": "A2", "allowed_in": "neither Raman nor infrared", "gruneisen_parameter": 1.68, "slope_cm-1_per_GPa": 6.1, "kinetic_energy_and_motion": "S 100%; turns SiS₄ groups"}, {"frequency_cm-1": 260, "symmetry": "E", "allowed_in": "Raman and infrared", "gruneisen_parameter": 0.7, "slope_cm-1_per_GPa": 2.8, "kinetic_energy_and_motion": "S 79%, Si 15%; bends SiS₄ groups"}, {"frequency_cm-1": 279, "symmetry": "A1", "allowed_in": "Raman", "gruneisen_parameter": 1.22, "slope_cm-1_per_GPa": 5.3, "kinetic_energy_and_motion": "S 100%; bends SiS₄ groups"}, {"frequency_cm-1": 284, "symmetry": "B1", "allowed_in": "Raman", "gruneisen_parameter": 1.47, "slope_cm-1_per_GPa": 6.5, "kinetic_energy_and_motion": "S 91%; bends SiS₄ groups"}, {"frequency_cm-1": 312, "symmetry": "E", "allowed_in": "Raman and infrared", "gruneisen_parameter": 2.15, "slope_cm-1_per_GPa": 10.5, "kinetic_energy_and_motion": "Mg 62%, S 37%; stretches Mg–S"}, {"frequency_cm-1": 343, "symmetry": "B2", "allowed_in": "Raman and infrared", "gruneisen_parameter": 1.42, "slope_cm-1_per_GPa": 7.6, "kinetic_energy_and_motion": "S 63%, Mg 35%; bends SiS₄ groups"}, {"frequency_cm-1": 389, "symmetry": "A1", "allowed_in": "Raman", "gruneisen_parameter": 0.94, "slope_cm-1_per_GPa": 5.7, "kinetic_energy_and_motion": "S 100%; stretches Si–S symmetrically"}, {"frequency_cm-1": 482, "symmetry": "E", "allowed_in": "Raman and infrared", "gruneisen_parameter": 1.02, "slope_cm-1_per_GPa": 7.7, "kinetic_energy_and_motion": "Si 63%, S 37%; stretches Si–S antisymmetrically"}, {"frequency_cm-1": 505, "symmetry": "B2", "allowed_in": "Raman and infrared", "gruneisen_parameter": 0.94, "slope_cm-1_per_GPa": 7.4, "kinetic_energy_and_motion": "Si 65%, S 34%; stretches Si–S antisymmetrically"}], "bulk_modulus_GPa": 64, "percent_change_of_axes_for_1_percent_of_volume": {"a": 0.34, "c": 0.33}}, "ground_state": {"method": "r²SCAN", "program": "dft", "energy_above_hull_meV_per_atom": 29, "magnetic_order": "none"}, "notes_on_the_results": {"notes": ["A separate calculation of its harmonic spectrum, by frozen waves, found no imaginary mode at its own wavevectors."]}, "run_times": {"this_property": ["r²SCAN relaxation in a fixed cell, 5 runs (8 atoms, 245 k-points): from 14 s (2 steps) to 23 s (3 steps) on 4 vCPUs (AMD EPYC), summing to 88 s.", "r²SCAN DFPT Γ-point phonons with their ground state, 3 runs (8 atoms, 75 k-points): 12 to 23 s each on 16 vCPUs, summing to 49 s.", "Together these used 19 vCPU-minutes."]}}